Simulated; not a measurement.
{"step": "cyclo[CH(SiI3)CHCHCHCH]* → (Cp)* + SiI3*", "abbreviations": {"Cp": "cyclopentadienyl, C5H5"}, "face": "tetragonal MoSi₂(110)", "about": "Part of a network of reactions for the thermal atomic layer deposition of MoSi2 on itself. The slab was cut from the crystal at rev-vdW-DF2's lattice (a = 3.215, c = 7.867 Å), and is 6.8 Å thick, with its lowest 50% of atoms held and Mo and Si outermost. In rev-vdW-DF2 its surface energy is 8% above that of the lowest face that was tried, (112), at chemical potentials midway between those of the film's equilibria with its two neighbouring solids. In rev-vdW-DF2's tests of this slab with Cl, CO and an adatom, a finer k-mesh than the energies' moved an energy of adsorption by up to 0.005 eV (0.2%), a wider cell (where the site was the same) by 0.007 eV (0.3%), and more held layers by 0.04 eV (2.1%), where the percentages are of those energies' mean size. The film is taken to be this form of the crystal, though it may grow in another, or be amorphous.", "method": "Plane-wave PAW DFT in our DFT code. rev-vdW-DF2 made the structures and vibrations, from starts that learned potentials proposed, and r²SCAN+rVV10, optB88-vdW and RPBE are single points on those structures. optB88-vdW is close kin to rev-vdW-DF2, so their agreement shows little, and RPBE has no dispersion, so it binds large fragments too weakly. A star marks what is adsorbed. Each fragment is alone in its cell on a clean face, where a film that grows is crowded and rough. Energies are electronic, with no zero-point energy unless they say so. The slab is Mo28Si56, with its lowest 42 atoms held, in a cell of 1.25 nm² by 25 Å, with a dipole correction. Its k-mesh is 2×2 shifted for structures and 3×3 for energies, which are extrapolated from a Gaussian smearing of 0.2 eV. Each energy had a search for lower electronic states. rev-vdW-DF2's also tested for a magnet, and the other methods have spin only where it found one. Wavenumbers are with the slab held still, so by the reduced mass the stretch of a bond to one of its atoms is too low, by up to about half where that atom is much the lighter. Reactants and products are each at their lowest found, and apart, from runs that aren't among those timed here. For a metal complex that any cycle doses, a whole silane, H2, O2, O3 and N2O, that is only among the forms in which it lands from the gas. Free molecules and solids were relaxed in rev-vdW-DF2 too, in cells and meshes of their own, and each method has one cutoff for them and the slab. Atoms count as bonded within 1.22 times the sum of their covalent radii plus 0.1 Å, and hollows of different stacking aren't told apart.", "search": "The learned potential PET-MAD began 18 scans and 40 guesses with the bonds half made, and refined the lowest, which it also tried at 24 other places. DFT tried 1 of the lowest paths, and a lower one may exist. Moves between sites and conformers are taken to be faster than the step. One calculator jumped between all these structures, which is the likely cause of any warning on its trajectory's energy.", "known_errors": ["Against 15 barriers of small molecules on Ru, Rh, Ir and NiAl, derived from measurements (three are those of functionals that match molecular beams, one of them RPBE), the mean absolute error was 0.41 eV (46% of the mean size) in rev-vdW-DF2, 0.50 (55%) in r²SCAN+rVV10, 0.35 (39%) in optB88-vdW and 0.16 (18%) in RPBE. On average rev-vdW-DF2 put the 7 from the gas 0.56 eV (77%) too low, the 5 splittings on the surface 0.29 eV (31%) too low and the 3 recombinations 0.28 eV (22%) too high. In rev-vdW-DF2, 29 differences between them of over 0.2 eV (0.87 on average) were 58% off, and 86% had the right sign. So rev-vdW-DF2 missed our pass mark (0.2 eV and 25%, with differences under 50% off and 85% right in sign). RPBE met it. Trends between faces are barely tested. No measured case had a halogen, a precursor or a large ligand, or was on Mo or a silicide.", "A random 162 steps were searched again on PET-MAD alone, about three times as hard and from another seed. In rev-vdW-DF2 its top was over 0.1 eV lower (about 14% of a typical barrier) in 24, and that much higher in 11. Only 10 of the lower ones were converged saddles that lead to the products, and those were at most 0.5 eV lower.", "As a test of the program alone, VASP made r²SCAN+rVV10 single points on the same structures for 1099 steps of smaller fragments without spin. Its barriers differed from our DFT code's by a mean 0.004 eV (0.6% of their mean size), and by at most 0.03."], "outcome": "On the lowest proposed path DFT couldn't converge this step's saddle, so the barrier is only an estimate, which may be too high or too low. The top is no stationary point: DFT relaxed it with its reacting coordinates held where PET-MAD's path was highest, and with springs on any other bond within the adsorbate that was about to part. ", "reaction_energy_eV": {"rev-vdW-DF2": -0.94, "r²SCAN+rVV10": -0.96, "optB88-vdW": -0.73, "RPBE": -0.41, "range": "0.55 eV, 72% of their mean size (0.23 eV without RPBE)", "signs": "agree"}, "in_rev-vdW-DF2": {"apart": {"cyclo[CH(SiI3)CHCHCHCH]*": "I to 1 Mo (×3); Si to 1 Si", "(Cp)*": "C to 1 Mo (×3); C to 1 Si (×2)", "SiI3*": "I to 1 Mo (×2); Si to 1 Mo and 1 Si"}, "at_the_top": {"bonds_to_the_slab_Å": {"Si2–Mo(s)": [2.61], "Si2–Si(s)": [2.86], "I3–Si(s)": [2.73], "I3–Mo(s)": [3.0], "I4–Mo(s)": [2.83], "C11–Mo(s)": [2.51], "C13–Mo(s)": [2.61]}, "own_bonds_Å": {"I1–Si2": 2.58, "Si2–I3": 3.0, "Si2–I4": 2.77, "Si2–C5": 1.96, "C5–C7": 1.5, "C7–C9": 1.36, "C9–C11": 1.46, "C5–C13": 1.52, "C11–C13": 1.41}, "bader_charge_e": -0.78, "bader_charges_e": {"I1": -0.45, "Si2": 1.08, "I3": -0.31, "I4": -0.36, "C5": -0.59, "C7": -0.05, "C9": -0.04, "C11": -0.15, "C13": -0.14}, "work_function_eV": {"clean": 4.45, "with_it": 4.6}, "d_band_centre_of_the_bonded_atoms_when_clean_eV": -0.11, "largest_move_of_a_slab_atom_Å": 0.24, "wavenumbers_cm-1": "26 34 44 53 73 79 80 99 110 116 124 136 168 194 233 273 322 382 546 635 732 739 774 802 868 902 941 974 999 1016 1049 1091 1140 1241 1340 1365 1514 2872 3087 3101 3109 3139"}}, "run_times": ["a search for a fragment's poses with the learned potential PET-MAD (98 atoms): 1,187 s on 16 vCPUs (AMD EPYC).", "a search for a step's saddles with the learned potential PET-MAD (98 atoms): 2,273 s on 16 vCPUs (Intel Xeon).", "rev-vdW-DF2 search for a saddle and its ends in our DFT code, with the learned potential PET-MAD choosing the steps (98 atoms): 235 s on 16 vCPUs (AMD EPYC).", "rev-vdW-DF2 relaxation of a slab in our DFT code (84 atoms): 23 s on 16 vCPUs (AMD EPYC).", "rev-vdW-DF2 single point on a slab in our DFT code, with a search for lower electronic states, 3 runs (84 to 98 atoms): 23 to 616 s each on 16 vCPUs (AMD EPYC, Intel Xeon).", "r²SCAN+rVV10 single point on a slab in our DFT code, with a search for lower electronic states, 2 runs (84 to 98 atoms): 89 to 291 s each on 16 vCPUs (AMD EPYC, Intel Xeon).", "optB88-vdW single point on a slab in our DFT code, with a search for lower electronic states, 2 runs (84 to 98 atoms): 34 to 54 s each on 16 vCPUs (AMD EPYC).", "RPBE single point on a slab in our DFT code, with a search for lower electronic states, 2 runs (84 to 98 atoms): 37 to 131 s each on 16 vCPUs (AMD EPYC, Intel Xeon).", "rev-vdW-DF2 force constants of an adsorbate by finite differences in our DFT code, 3 runs (98 atoms): 475 to 866 s each on 16 vCPUs (AMD EPYC, Intel Xeon)."]}